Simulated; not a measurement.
{"material": "amorphous In₆₇Al₃₃ oxide", "family": "amorphous oxide semiconductors", "design": {"base": "In", "second": "Al", "second_percent": 33, "third": null, "third_percent": 0, "fourth": null, "fourth_percent": 0}, "nominal_atomic_percent": {"Al": 13.2, "In": 26.8, "O": 60.0}, "method": "The learned potential PET-MAD-S 1.6 cooled 6 melts of about 100 atoms (starting temperature 3200 to 3800 K) at 71 to 240 K/ps, with its pressure corrected to DFT's, to 45% of their starting temperature, and then to 300 K in a few ps. r²SCAN+rVV10 then relaxed each glass's atoms and volume at 0 K. Springs kept the hot anions from pairing. So fast a quench leaves more disorder than a real glass has, and the composition may really crystallise or unmix. VASP then calculated the cells in r²SCAN+rVV10 at one k-point, without spin. A cell counts as relaxed if no force is over 0.15 eV/Å. A learned potential proposes how the ions follow a strain or a field, and directions in which it slides are pinned. That can leave one cell's modulus a fifth too high. The moduli are Voigt's averages, an upper bound. Neighbours are counted within 1.32 times the cation's usual distance to its three nearest anions, and their means are over the cations. The mean bond length averages each kind of bond's median. The formation energy is from the elements' crystals and molecules, whose runs had their own cutoff and k-meshes, with no correction. The electrons' responses are plain r²SCAN's. The spectrum is of independent electrons on a finer mesh, with the empty bands raised by HSE06's shift. Tauc's line is fitted where α is 30,000 to 200,000 per cm, and no gap is given where it ends well below the cells' lowest transitions. The index is at 633 nm, from ε∞ in a finite field, with that spectrum's dispersion.", "check_against_measurements": {"summary": "Against measurements on dense films and bulk glasses of oxides and oxynitrides, this method's mean error, and its root-mean-square error in a change, were: density 1% low and 5% (45 cases); Young's modulus 18% low and 21% (29 cases); index 1% high and 3% (34 cases); dielectric constant κ 3% low and 37% (76 cases); Tauc gap 13% low and 23% (31 cases, and 1 with no value). Over amorphous materials of all sorts, they were 1% high and 2% for 50 bond lengths, and 1% high and 13% for 53 coordination numbers. No formation energy or thermal conductivity was compared.", "properties": {"density": {"bar": "met", "least_change_taken_as_resolved": "12%"}, "Young's modulus": {"bar": "missed, with an error in a change of 21% (23% among films), against a bar of 11% and 64% for predicting no change", "least_change_taken_as_resolved": "26%"}, "refractive index": {"bar": "missed, with an error in a change of 4.1% among films, against a bar of 3.5% and 19% for predicting no change", "least_change_taken_as_resolved": "7%"}, "dielectric constant κ": {"bar": "missed, with an error in a change of 37% (45% among films), against a bar of 15% and 90% for predicting no change", "least_change_taken_as_resolved": "57%"}, "mean bond length": {"bar": "missed, with an error in a change of 2.7% among films, against a bar of 2% and 22% for predicting no change", "least_change_taken_as_resolved": "4%"}, "mean coordination number": {"bar": "missed, with an error in a change of 13% (15% among films), against a bar of 10% and 69% for predicting no change", "least_change_taken_as_resolved": "17%"}}}, "density_g_per_cm3": {"mean": 5.798, "standard_error": 0.05, "cells": 6}, "youngs_modulus_gpa": {"mean": 113.769, "standard_error": 4.388, "cells": 6}, "refractive_index": {"mean": 1.973, "standard_error": 0.009, "cells": 4}, "static_dielectric_constant": {"mean": 13.757, "standard_error": 0.319, "cells": 4}, "mean_coordination": {"mean": 5.229, "standard_error": 0.037, "cells": 6}, "mean_bond_length_angstrom": {"mean": 2.051, "standard_error": 0.003, "cells": 6}, "formation_energy_ev_per_atom": {"mean": -2.241, "standard_error": 0.008, "cells": 6}, "reuss_lower_bound_on_youngs_modulus_gpa": 102.209, "neighbours": {"Al": {"O": {"number": 4.481, "median_distance_angstrom": 1.797}}, "In": {"O": {"number": 5.596, "median_distance_angstrom": 2.151}}, "O": {"Al": {"number": 0.983, "median_distance_angstrom": 1.797}, "In": {"number": 2.503, "median_distance_angstrom": 2.151}}}, "notes_on_the_results": {"remarks": ["1 of the 6 melts showed Bragg peaks at first, and ended amorphous only when cooled again, faster.", "HSE06's highest filled and lowest empty levels at Γ, which may be a defect's, lie 2.78, 2.71, 2.82, 2.70 eV apart in the cells. It puts the six levels on each side of the gap 1.10 eV further apart, on average, than r²SCAN does.", "No Tauc gap is given, since the fitted line ends below the cells' lowest transitions.", "The cells' own indices are 1.975, 1.948, 1.991, 1.976, and those cells' mean density is 5.778 g/cm³."]}, "run_times": ["melt and quench on the learned potential PET-MAD-S 1.6 (with VASP's single points, to correct its pressure), 6 runs (100 atoms): 2,156 to 4,961 s each on 16 vCPUs (AMD EPYC, Intel Xeon).", "r²SCAN+rVV10 relaxation in VASP, 6 runs (100 atoms): 481 to 3,356 s each on 16 vCPUs (AMD EPYC).", "r²SCAN response to a field in VASP, 4 runs (100 atoms): 1,282 to 1,929 s each on 16 vCPUs (AMD EPYC).", "r²SCAN+rVV10 force constants in VASP, 4 runs (100 atoms): 610 to 1,053 s each on 16 vCPUs (AMD EPYC).", "r²SCAN+rVV10 elastic constants in VASP, 6 runs (100 atoms): 1,177 to 1,981 s each on 16 vCPUs (AMD EPYC, Intel Xeon).", "HSE06 levels in VASP, 4 runs (100 atoms): 142 to 328 s each on 16 vCPUs (AMD EPYC, Intel Xeon).", "r²SCAN optical spectrum in VASP, 4 runs (100 atoms): 1,002 to 1,606 s each on 16 vCPUs (AMD EPYC, Intel Xeon)."]}